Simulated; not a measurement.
{"title": "A matched pair for the selective deposition of HfO₂: HfCl₄, with ethanedithiol as the inhibitor, on Cu(111) and on SiO₂", "precursor": "HfCl₄ [hafnium tetrachloride]", "inhibitor": "ethanedithiol [1,2-ethanedithiol]", "series": ["Selective deposition: HfCl₄ [hafnium tetrachloride], after each inhibitor, on two surfaces. The first is bare Cu(111), and the second is amorphous SiO₂ with 4.1 OH per nm²"], "method": "Plane-wave PAW DFT, on periodic slabs. Learned potentials quenched any glass and proposed the poses and paths, and r²SCAN+rVV10 refined the lowest, so it gives the structures, bond lengths and charges. The other functionals' energies are single points on those structures, with hybrids only where the slab has a gap. A lower pose or path may exist, and only a few sorts of first reaction were searched. On a layer those were up to three sorts at what is left of the surface, and one attack on the inhibitor.", "known_errors": "Such calculations failed our test of whether they predict a measured selectivity. A kinetic rule, which we fixed beforehand, turned their energies into a call of growth on one surface, on the other, or with no selectivity. It was right for 22 of 50 published cases (44%), where always saying “no selectivity” is right for 25. Of the 25 selective cases it got 6 and had 3 backwards, and it called 9 of the other 25 selective. Where all the functionals agreed it was right for 19 of 38. On 24 further cases it got 11, as does that same guess. This tests the slabs, the energies and that rule together, and says nothing of any one energy's accuracy. The simpler comparisons of rates that are given here weren't tested themselves, and neither they nor the methods' agreement should be read as a forecast of whether or where a film grows. Each surface is one small, ideal patch, which is taken to stay as it is. A rate is that of the most reactive site that was found, however scarce, so a face with few such sites can seem as reactive as one with many. Steps, grain boundaries, dirt, later reactions, the precursor's decomposition in the gas and the growth of nuclei are left out, so a ratio of first steps' rates isn't a film's selectivity. This method's transition states missed our check against measurements: r²SCAN+rVV10 put 18 of 19, mostly of small molecules on silicon and metals, lower against the gas than experiments do, and was off by 0.38 eV on average (76% of their mean size, or 3.7 decades in a rate at 250 °C), and rev-vdW-DF2 by 0.30 eV (59%). A second check judged r²SCAN+rVV10's mean errors by pass marks that we fixed beforehand. Its measurements are mostly of small molecules, and its desorptions mostly of weakly bound ones, near 200 K. The 55 free-energy barriers to desorption from metals were 22% off, mostly too high, which passes, but is no better than guessing one value for all (rev-vdW-DF2 was 30% off, mostly too low, and misses). Without Au and Ag r²SCAN+rVV10's error is 32%, which would miss. The 31 on bare oxides and graphite were 18% off, which passes (rev-vdW-DF2 was 29% off, and misses). The 20 prefactors of desorption were 1.5 decades off, mostly too high, which only just passes, but is no better than guessing one value for all. The 16 free-energy barriers to a first reaction on metals were 26% off, mostly too low, which misses (rev-vdW-DF2 was 26% off, mostly too low, and misses). The 14 free-energy barriers to a layer's decomposition on metals were 51% off, mostly too high, which misses, and is no better than guessing one value for all (rev-vdW-DF2 was 50% off, and misses). The worst was four times too high, in a perfect layer that left its fragments no free site, and 3 more layers gave no value. The 10 chances that a precursor reacts at a collision were 4.2 decades off, too high in 8, which misses, and is no better than guessing one value for all (rev-vdW-DF2 was 4.0 decades off, too high in 8, and misses). About half of those references are our estimates from the dose that saturates a face, whereas the calculation is for its best site. The 12 chances that H₂ or CH₄ reacts at a collision with a metal were 1.6 decades off, too high in 12, which passes (rev-vdW-DF2 was 1.0 decades off, too high in 10, and passes). The 43 full layers' densities were 27% off, which misses. On metals the outcome was right for 42 of 43 molecules that react on heating, and 18 of 27 that leave whole, which misses. Another 5 of its slowest cases hadn't ended. No rate was checked for a precursor of Mo, Ru or Hf, on a native oxide, or for any precursor on a layer. The SiO₂ slab isn't in its lowest form. The values here count from the slab as it was prepared, unless they say otherwise.", "definitions": "Energies are electronic ones, in eV, with no zero-point term. A binding energy, a top and a reaction energy count from the surface and the molecule apart, and are negative where they lie lower. A reaction's top is its highest saddle, or what stands in for one, and its products may lie higher still. Its barrier is that top above the whole molecule's bound state, as it's given. No barrier was searched between that state and the gas or a path's start, so the desorption barrier is taken as the binding's size. A reaction's values are those of the site where its path was followed, and its product may lie lower at another. A table of the fastest reaction's rates takes each method's own fastest at each temperature. But on a layer each reaction's way in from the gas was followed too, and gives the top where it's the harder step. A layer's loss counts from the intact layer, with any co-reactant apart. It's that of one of the better-held molecules, so a weaker one may go sooner, and the last ones later. A method that has no value for it is given r²SCAN+rVV10's in the fates. Those and the uptakes are a freshly dosed layer's, before any co-reactant. A star marks what is bound to the surface, and ·H a molecule or ligand that has taken up a hydrogen.", "rates": {"about": "Rates are by transition-state theory, from each named method's energies on r²SCAN+rVV10's structures, with a value for each temperature. The spread is the range of the methods' logarithms. rev-vdW-DF2 and optB88-vdW are close kin, so their agreement shows little. Gases are ideal, with their translation, rigid rotation, symmetry number and spin. Calculated vibrations are r²SCAN+rVV10's harmonic ones, of the whole molecule and of the surface's light atoms that it engages. A small imaginary one counts as real, and any under 50 cm⁻¹ is raised to that. Vibrations from the clean face are r²SCAN+rVV10's harmonic ones for the same sort of state without the inhibitor, so they leave out any entropy that crowding takes. Estimated vibrations come from a rule of ours, which turns a gas's rigid motions into soft vibrations and is fitted to calculated ones, so their prefactors are only typical ones. On 919 calculated states, most of them outside that fit, it misses the free energy's thermal part by 12% on average (about 13-fold in a rate at 280 °C), and by far more with bulky ligands, so it's shifted to match a like calculated state where there is one. Every site is taken to cover 0.2 nm², to match the calculated one, to ignore its neighbours and to trap each molecule that strikes it while it's empty. Desorption follows from that by detailed balance. “At once” marks a constant over kT/h, about 10¹³ s⁻¹, where this theory fails and no spread is given. A reaction's rate is how fast an unreacted site is converted for good, if that were its only reaction. A product can fall back until its by-product leaves, or until a further step uses it up, which is assumed to take a second. Only the time that a site spends unreacted is counted, so a rate can exceed that step's. A layer's group that leaves as a molecule counts as lost only once it's in the gas. An H atom that splits off an arriving molecule on a metal is assumed not to return. The rate includes the wait for a molecule, so it can't exceed the collisions, and methods that all reach that limit may still differ on the barrier. Tunnelling, other conformers and a weakly bound molecule's free gliding are left out, so the spread isn't the whole error. These are single steps on an ideal face, and not rates of growth.", "celsius": [150, 250, 350], "pressures_Pa": {"precursor": 10, "inhibitor": 100}}, "surfaces": {"Cu(111)": {"is": "bare Cu(111)", "work_function_eV": {"r²SCAN+rVV10": 4.93}}, "SiO₂": {"is": "amorphous SiO₂ with 4.1 OH per nm²", "note": "This is one patch of 1.5 nm² of one glass, whose sites differ from each other and from other patches'. It has strained small rings, and hollows about 5 Å deep.", "slab's_band_edges_from_the_vacuum_eV": {"r²SCAN+rVV10": {"highest_filled": -8.15, "lowest_empty": -1.93}, "HSE06-D3(BJ)": {"highest_filled": -9.09, "lowest_empty": -1.75}}}}, "precursor_on_the_clean_surfaces": {"Cu(111)": {"cell": "0.88 nm², 64 atoms before the gas, 4×4 k-points and 510 eV", "whole_molecule": {"held_by": "4 bonds between its Hf and the face's Cu and 3 bonds between its Cl and the face's Cu", "shortest_distances_Å": {"its Hf to the face's Cu": 2.51, "its Cl to the face's Cu": 2.43}, "its_most_stretched_bond": "Hf–Cl, by 8%", "bader_charge_of_the_bound_molecule_e": -0.3, "binding_energy_eV": {"r²SCAN+rVV10": -1.24, "rev-vdW-DF2": -0.72, "optB88-vdW": -0.78, "spread": "0.52 eV (42%)"}, "vibrations": "calculated", "desorption": {"log10_prefactor_per_second_at_250_C": 16.5, "log10_rate_constant_per_second": {"r²SCAN+rVV10": [3.0, 5.6, 7.4], "rev-vdW-DF2": [9.2, 10.6, 11.6], "optB88-vdW": [8.5, 10.1, 11.1], "spread": [6.2, 5.0, 4.2]}}}, "fastest_reaction_by_r²SCAN+rVV10_at_250_C": {"equation": "HfCl₄ → HfCl₃* + Cl*", "doubts": ["Some of these results are doubtful; see the notes after them."], "sort": "scission of its Hf–Cl bond", "lengths_at_its_top_Å": {"Hf–Cl, parting": 2.95}, "bader_charge_of_the_gas's_atoms_at_its_end_e": -0.21, "reaction_energy_eV": {"r²SCAN+rVV10": -1.19, "rev-vdW-DF2": -0.71, "optB88-vdW": -0.77, "spread": "0.48 eV (40%)"}, "vibrations": "calculated", "log10_prefactor_per_second_at_250_C": 12.8, "notes_on_the_results": {"doubts": ["By r²SCAN+rVV10 at 250 °C its product mostly falls back, so its rate rests on the assumed further step, and would be higher if that is quicker, as when its parts move apart on the metal or one of them desorbs."]}}}, "SiO₂": {"cell": "1.45 nm², 101 atoms before the gas, 1×1 k-points and 540 eV", "whole_molecule": {"held_by": "2 bonds between its Hf and the face's O and 2 hydrogen bonds between its Cl and the face's H", "shortest_distances_Å": {"its Hf to the face's O": 2.32, "its Cl to the face's H": 2.36}, "its_most_stretched_bond": "Hf–Cl, by 6%", "bader_charge_of_the_bound_molecule_e": -0.04, "binding_energy_eV": {"r²SCAN+rVV10": -1.32, "rev-vdW-DF2": -1.03, "optB88-vdW": -1.28, "HSE06-D3(BJ)": -1.36, "ωB97M-V": -1.44, "spread": "0.41 eV (31%)"}, "vibrations": "calculated", "desorption": {"log10_prefactor_per_second_at_250_C": 17.4, "log10_rate_constant_per_second": {"r²SCAN+rVV10": [3.0, 5.7, 7.6], "rev-vdW-DF2": [6.4, 8.5, 9.9], "optB88-vdW": [3.5, 6.2, 8.0], "HSE06-D3(BJ)": [2.5, 5.4, 7.3], "ωB97M-V": [1.6, 4.6, 6.7], "spread": [4.8, 3.9, 3.2]}}}, "fastest_reaction_by_r²SCAN+rVV10_at_250_C": {"equation": "O–H* + HfCl₄ → O–HfCl₃* + HCl", "sort": "exchange of its Cl with the face's O–H", "lengths_at_its_top_Å": {"O–H, parting": 1.39, "H–Cl, forming": 1.43, "Hf–O, forming": 2.1}, "reaction_energy_with_the_by_product_in_the_gas_eV": {"r²SCAN+rVV10": -0.56, "rev-vdW-DF2": -0.43, "optB88-vdW": -0.59, "HSE06-D3(BJ)": -0.66, "ωB97M-V": -0.67, "spread": "0.24 eV (43%)"}, "desorption_barrier_of_the_by_product_eV": {"r²SCAN+rVV10": 0.5, "rev-vdW-DF2": 0.4, "optB88-vdW": 0.49, "HSE06-D3(BJ)": 0.43, "ωB97M-V": 0.49, "spread": "0.10 eV (20%)"}, "vibrations": "calculated", "log10_prefactor_per_second_at_250_C": 12.5}}}, "inhibitor_on_the_clean_surfaces": {"Cu(111)": {"cell": "0.88 nm², 64 atoms before the gas, 4×4 k-points and 510 eV", "whole_molecule": {"held_by": "2 bonds between its S and the face's Cu", "shortest_distances_Å": {"its S to the face's Cu": 2.34}, "bader_charge_of_the_bound_molecule_e": 0.1, "binding_energy_eV": {"r²SCAN+rVV10": -1.23, "rev-vdW-DF2": -0.94, "optB88-vdW": -0.96, "spread": "0.29 eV (24%)"}, "vibrations": "calculated", "desorption": {"log10_prefactor_per_second_at_250_C": 17.1, "log10_rate_constant_per_second": {"r²SCAN+rVV10": [3.6, 6.2, 7.9], "rev-vdW-DF2": [7.0, 9.0, 10.3], "optB88-vdW": [6.8, 8.8, 10.1], "spread": [3.4, 2.8, 2.4]}}}, "fastest_reaction_by_r²SCAN+rVV10_at_250_C": {"equation": "ethanedithiol → C₂H₅S₂* + H*, by S–H scission", "doubts": ["Some of these results are doubtful; see the notes after them."], "sort": "scission of its S–H bond", "lengths_at_its_top_Å": {"S–H, parting": 1.76}, "bader_charge_of_the_gas's_atoms_at_its_end_e": -0.64, "vibrations": "calculated", "log10_prefactor_per_second_at_250_C": 12.8, "notes_on_the_results": {"doubts": ["Its reaction energy is that of a lower form of the product, to which no way was calculated."]}}, "other_reactions": [{"equation": "ethanedithiol → HS* + C₂H₄* + HS*, in which further bonds part too", "notes_on_the_results": {"doubts": ["Bonds other than its own changed too, and the energies include that."]}}]}, "SiO₂": {"cell": "1.45 nm², 101 atoms before the gas, 1×1 k-points and 540 eV", "whole_molecule": {"held_by": "2 hydrogen bonds between its S and the face's H", "shortest_distances_Å": {"its S to the face's H": 2.38}, "bader_charge_of_the_bound_molecule_e": 0.07, "binding_energy_eV": {"r²SCAN+rVV10": -0.89, "rev-vdW-DF2": -0.89, "optB88-vdW": -1.08, "HSE06-D3(BJ)": -1.02, "ωB97M-V": -0.88, "spread": "0.20 eV (22%)"}, "vibrations": "calculated", "desorption": {"log10_prefactor_per_second_at_250_C": 16.5, "log10_rate_constant_per_second": {"r²SCAN+rVV10": [7.2, 9.0, 10.2], "rev-vdW-DF2": [7.3, 9.1, 10.2], "optB88-vdW": [5.0, 7.2, 8.7], "HSE06-D3(BJ)": [5.7, 7.8, 9.1], "ωB97M-V": [7.4, 9.1, 10.3], "spread": [2.4, 1.9, 1.6]}}}, "fastest_reaction_by_r²SCAN+rVV10_at_250_C": {"equation": "OH* + ethanedithiol → C₂H₅S₂* + H₂O", "sort": "condensation of its S–H with the face's O–H group", "lengths_at_its_top_Å": {"S–H, parting": 1.97, "Si–O, parting": 1.79, "H–O, forming": 1.03, "Si–S, forming": 2.62}, "reaction_energy_with_the_by_product_in_the_gas_eV": {"r²SCAN+rVV10": 0.45, "rev-vdW-DF2": 0.38, "optB88-vdW": 0.34, "HSE06-D3(BJ)": 0.29, "ωB97M-V": 0.44, "spread": "0.16 eV (36%)"}, "the_same_with_the_product_settled_to_a_lower_form_which_the_rates_do_not_use_eV": {"r²SCAN+rVV10": 0.28, "rev-vdW-DF2": 0.23, "optB88-vdW": 0.15, "HSE06-D3(BJ)": 0.09, "ωB97M-V": 0.27, "spread": "0.19 eV (68%)"}, "desorption_barrier_of_the_by_product_eV": {"r²SCAN+rVV10": 0.68, "rev-vdW-DF2": 0.64, "optB88-vdW": 0.68, "HSE06-D3(BJ)": 0.65, "ωB97M-V": 0.61, "spread": "0.07 eV (10%)"}, "vibrations": "calculated", "log10_prefactor_per_second_at_250_C": 10.3}, "other_reactions": [{"equation": "ethanedithiol → C₂H₅S₂* + H*, by S–H scission, opening one of the face's Si–O bonds", "notes_on_the_results": {"doubts": ["At 250 °C its product mostly falls back."]}}]}}, "inhibitor_layers": {"Cu(111)": {"form": "a layer of C₂H₅S₂ from ethanedithiol, held by S–Cu bonds (ethanedithiol → C₂H₅S₂* + ½ H₂)", "molecules_in_the_cell": 9, "molecules_per_nm2": 6.1, "height_Å": 6.1, "bonds_to_the_face": {"S–Cu": {"for_each_molecule": 3.0, "mean_Å": 2.31}}, "share_of_the_face_hidden_from_above": 0.98, "widest_opening_from_above_Å": 0.4, "widest_opening_with_one_missing_Å": 2.8, "energy_of_adding_the_first_eV": {"r²SCAN+rVV10": -1.85, "rev-vdW-DF2": -1.48, "optB88-vdW": -1.5, "spread": "0.37 eV (20%)"}, "loss_by_heat": {"equation": "C₂H₅S₂* → C₂H₅S* + S*", "doubts": ["Some of these results are doubtful; see the notes after them."], "reaction_energy_eV": {"r²SCAN+rVV10": 0.8, "rev-vdW-DF2": 0.68, "optB88-vdW": 0.57, "spread": "0.23 eV (29%)"}, "vibrations": "calculated and estimated", "log10_rate_of_crossing_its_top_per_molecule_per_second": {"r²SCAN+rVV10": [-1.4, 1.4, 3.3], "rev-vdW-DF2": [0.7, 3.1, 4.7], "optB88-vdW": [1.8, 4.0, 5.5], "spread": [3.2, 2.6, 2.2]}, "notes_on_the_results": {"doubts": ["By r²SCAN+rVV10 at 250 °C its product mostly falls back, so its rate of crossing is an upper limit on its decomposing by this path.", "In C₂H₅S₂* → C₂H₅S* + S* nothing was followed to the gas. Its products lie where the path ended, which may be far above their lowest places. So the molecule may decompose nearly as fast as it crosses that top.", "The layer is crowded, in that its weakest molecule gains 0.3 eV less than a lone one in r²SCAN+rVV10. Any one molecule's loss can relieve that, so a fast loss may only thin the layer.", "At the top of C₂H₅S₂* → C₂H₅S* + S* one of the face's Cu atoms is pulled 1.6 Å out of it. The top's energy includes that, so it isn't the reaction's on a flat face."]}}}, "SiO₂": {"form": "a layer of C₂H₅S₂ and H from ethanedithiol, held by S–Si bonds, in which each molecule has opened one of the face's own bonds (ethanedithiol → C₂H₅S₂* + H*)", "doubts": ["Some of these results are doubtful; see the notes after them."], "molecules_in_the_cell": 5, "molecules_per_nm2": 3.4, "height_Å": 3.5, "bonds_to_the_face": {"S–Si": {"for_each_molecule": 1.0, "mean_Å": 2.12}}, "share_of_the_face_hidden_from_above": 0.87, "widest_opening_from_above_Å": 2.1, "widest_opening_with_one_missing_Å": 3.6, "face's_protons_left_in_the_cell": {"O–H": 10}, "energy_of_adding_the_first_eV": {"r²SCAN+rVV10": -1.3, "rev-vdW-DF2": -1.18, "optB88-vdW": -1.34, "HSE06-D3(BJ)": -1.42, "ωB97M-V": -1.28, "spread": "0.24 eV (18%)"}, "notes_on_the_results": {"doubts": ["By r²SCAN+rVV10 this form wouldn't be taken up in 100 s at 100 Pa and then stay for a second, between 100 and 300 °C, so the layer may not form.", "Its first molecule's energy is -1.30 eV in r²SCAN+rVV10, where the separate calculation of its reactions on the clean face gave -0.52, at another site or in another pose or cell."]}}}, "precursor_on_a_full_layer": {"Cu(111)": {"note": "These take the layer as given, though r²SCAN+rVV10 doesn't show it to stay at 250 or 350 °C.", "cell": "1.48 nm², with 189 atoms in the slab and its layer, 2×2 k-points and a cutoff of 510 eV", "not_searched": ["The products of scission of its Hf–Cl bond didn't keep their bonds as DFT relaxed them."], "whole_molecule": {"held_by": "bonding of its Hf to an inhibitor's S and hydrogen bonding of its Cl to an inhibitor's H", "shortest_distances_Å": {"its Cl to an inhibitor's H": 2.54, "its Hf to an inhibitor's S": 2.83}, "height_of_its_Hf_above_the_undisturbed_layer's_highest_heavy_atom_Å": 2.5, "bader_charge_of_the_bound_molecule_e": -0.07, "binding_energy_eV": {"r²SCAN+rVV10": -0.72, "rev-vdW-DF2": -0.65, "optB88-vdW": -0.82, "spread": "0.17 eV (24%)"}, "vibrations": "estimated", "desorption": {"log10_prefactor_per_second_at_250_C": 16.8, "log10_rate_constant_per_second": {"r²SCAN+rVV10": [9.0, 10.5, 11.5], "rev-vdW-DF2": [9.9, 11.2, 12.1], "optB88-vdW": [7.8, 9.6, 10.7], "spread": [2.1, 1.6, 1.4]}}}}, "SiO₂": "It wasn't calculated, since this layer isn't shown to stay at any of these temperatures, by any of the methods."}, "precursor_on_a_layer_with_one_molecule_missing": {"Cu(111)": {"note": "These take the layer as given, though r²SCAN+rVV10 doesn't show it to stay at 250 or 350 °C.", "cell": "1.48 nm², with 180 atoms in the slab and its layer, 2×2 k-points and a cutoff of 510 eV", "whole_molecule": {"held_by": "bonding of its Hf to an inhibitor's S", "shortest_distances_Å": {"its Hf to an inhibitor's S": 2.82}, "height_of_its_Hf_above_the_undisturbed_layer's_highest_heavy_atom_Å": 1.6, "bader_charge_of_the_bound_molecule_e": -0.15, "binding_energy_eV": {"r²SCAN+rVV10": -1.25, "rev-vdW-DF2": -1.1, "optB88-vdW": -1.27, "spread": "0.17 eV (14%)"}, "vibrations": "estimated", "desorption": {"log10_prefactor_per_second_at_250_C": 16.8, "log10_rate_constant_per_second": {"r²SCAN+rVV10": [2.7, 5.4, 7.2], "rev-vdW-DF2": [4.4, 6.8, 8.4], "optB88-vdW": [2.5, 5.2, 7.1], "spread": [1.9, 1.6, 1.3]}}}, "other_reactions": [{"equation": "HfCl₄ → HfCl₃* + Cl*", "doubts": ["Some of these results are doubtful; see the notes after them."], "r²SCAN+rVV10": {"reaction_energy_eV": 0.71}, "notes_on_the_results": {"doubts": ["At 250 °C its product mostly falls back.", "Its saddle wasn't followed down to the reactants and the products.", "The search met a form of the layer that lies 0.26 eV below the one that it was given, and its energies count from that.", "The search drew one of the face's own Cu atoms 2.3 Å up, and the energies include that. No barrier to that was calculated.", "The search drew one of the face's own Cu atoms 2.3 Å up in the products, and the energies include that. No barrier to that was calculated."]}}], "notes_on_the_results": {"doubts": ["The search met a form of the layer that lies 0.26 eV below the one that it was given, and its energies count from that."]}}, "SiO₂": "It wasn't calculated, since this layer isn't shown to stay at any of these temperatures, by any of the methods."}, "comparison": {"about": "These are calculated steps on ideal slabs, and no forecast of whether or where a film grows, even where the methods agree. A rule that we built on such steps called 22 of 50 published cases of selective deposition rightly (44%), where always saying “no selectivity” gets 25. What follows comes from the same states as the rates above. The precursor's uptake is how often an empty site gains it for at least a second. Where the bound molecule stays that long, every collision is assumed to count, less any that a calculated saddle before that state turns back. Otherwise it's the collisions times the chance of its likeliest reaction that leaves its central atom there. It has a range where a product can fall back or carry that atom off, or where the whole molecule, if it ignored its neighbours, would fill most sites but leaves within a second, as the further step that uses that state up takes a second or no time. Where r²SCAN+rVV10 has a by-product leave within that second, its calculated exit is the further step, and gives no range. By our own criterion the inhibitor stays where a lone molecule takes the layer's form within 100 s at 100 Pa, and then can't return to the gas within a second. A form that loses an H to a metal, or an acidic one to a bare metallic nitride's N or a metal's adsorbed O (whose hop to the metal is assumed), stays instead unless it's over 0.2 eV uphill in free energy, with that H adsorbed or gone as H₂ at 0.1 Pa, and always where we lack the H's energy. The layer is then taken to be complete, unless heat removes one of its molecules, or takes one over the top of a scission on a metal (other than a β hydrogen's), within a second, which may only thin it, and the precursor then has no rate. Nor has it where a form that wouldn't last crosses such a top, or loses one of two fragments other than H, sooner than it returns to the gas. Otherwise, where no form stays the surface is taken to be clean, though a few molecules may still break there, and where only another form does, whose layer wasn't calculated, the precursor has no rate. A layer is full by our own cut-off on what a further molecule gains, and a missing molecule's site is as it was before the inhibitor came. Further bonds, cross-links and reactions of a molecule's leftover ligands are left out, and only a few sorts of loss were searched. A form that has given off a by-product is assumed not to return, though on a hydroxylated oxide it might, by taking a neighbouring OH's proton.", "the_inhibitor's_fate": {"Cu(111)": {"r²SCAN+rVV10": ["stays", "thins or decomposes", "thins or decomposes"], "rev-vdW-DF2": ["thins or decomposes", "thins or decomposes", "thins or decomposes"], "optB88-vdW": ["thins or decomposes", "thins or decomposes", "thins or decomposes"]}, "SiO₂": {"r²SCAN+rVV10": ["doesn't stay by the paths that were found", "doesn't stay by the paths that were found", "doesn't stay by the paths that were found"], "rev-vdW-DF2": ["doesn't stay by the paths that were found", "doesn't stay by the paths that were found", "doesn't stay by the paths that were found"], "optB88-vdW": ["doesn't stay by the paths that were found", "doesn't stay by the paths that were found", "doesn't stay by the paths that were found"], "HSE06-D3(BJ)": ["doesn't stay by the paths that were found", "doesn't stay by the paths that were found", "doesn't stay by the paths that were found"], "ωB97M-V": ["doesn't stay by the paths that were found", "doesn't stay by the paths that were found", "doesn't stay by the paths that were found"]}}, "log10_of_the_precursor's_uptake_on_Cu(111)_over_that_on_SiO₂": {"without the inhibitor": {"r²SCAN+rVV10": ["-3.0 to 0.0", "-5.5 to 0.0", "-7.1 to 0.0"], "rev-vdW-DF2": ["-8.7 to 0.1", "-9.8 to 0.4", "-10.1 to 0.9"], "optB88-vdW": ["-8.1 to 0.0", "-9.6 to 0.0", "-10.5 to 0.0"], "spread": [5.7, 4.3, 3.4]}}, "at_250_C": {"the inhibitor": "By r²SCAN+rVV10, on Cu(111) the inhibitor thins or decomposes, and on SiO₂ it doesn't stay by the paths that were found. On Cu(111) heat breaks up a better-held molecule of the layer in very roughly 10^-1 s (C₂H₅S₂* → C₂H₅S* + S*, +0.8 eV), though its fragments may rejoin. What that leaves can differ from the calculated gap. ", "without the inhibitor": "By r²SCAN+rVV10, on Cu(111) the precursor is taken up by reacting (HfCl₄ → HfCl₃* + Cl*), at about 10^-1 s⁻¹, or at about 10^4 s⁻¹ if that product, which can fall back, is used up at once. On SiO₂ the precursor is taken up by reacting (O–H* + HfCl₄ → O–HfCl₃* + HCl), at about 10^4 s⁻¹. Its calculated uptake is left undecided between the two by all 3 methods."}}, "run_times": {"about": "Measured hours of all the calculations that this pair draws on, most of which other records share. A card is a GPU.", "programs": ["dft", "dft", "PET-MAD-S 1.6.0", "dft-python", "simple-dftd3 1.7"], "r²SCAN+rVV10": {"core_hours": 1306.48}, "rev-vdW-DF2": {"core_hours": 175.01}, "optB88-vdW": {"core_hours": 167.55}, "HSE06-D3(BJ)": {"core_hours": 0.21, "card_hours": 0.1}, "ωB97M-V": {"core_hours": 0.52, "card_hours": 0.2}, "searches, and other runs": {"core_hours": 490.1, "card_hours": 0.2}}}